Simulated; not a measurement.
{"formula": "RhPt5In2", "space_group": "Pbam", "property": "Bader charges", "method": {"name": "r²SCAN, with Bader's analysis of the density", "program": "our DFT code", "known_error": "In our tests on over 100 crystals, our DFT code's and VASP's mean charges of an element differed by 0.01 e in the median, and by about 0.3 e at most, in perchlorates, where our DFT code's match a calculation with all the electrons."}, "notes": ["A Bader charge is not an oxidation state: in a salt it's usually smaller, and in an alloy it also counts how the atoms share the space.", "Our own script averages the atoms' charges, and gives any maximum of the density on a bond between two like atoms of a non-metal or metalloid to those atoms.", "Electrons between the atoms, as in an electride, count as an atom's unless the density has a maximum there.", "The values leave out spin–orbit coupling."], "structure": {"cell": {"a": 5.672, "b": 11.345, "c": 3.977}, "sites": [["Rh", "2a", 0, 0, 0], ["Pt", "2c", 0, 0.5, 0], ["Pt", "4g", 0.0068, 0.2494, 0], ["Pt", "4h", 0.2463, 0.6236, 0.5], ["In", "4h", 0.2426, 0.8762, 0.5]], "relaxed_in": "r²SCAN", "starting_structure": "a calculated one from the Alexandria database"}, "values": {"mean_charges_e": {"Rh": -0.09, "Pt": -0.42, "In": 1.1}, "mean_basin_volumes_Å3": {"Rh": 15.2, "Pt": 17.4, "In": 12.8}}, "ground_state": {"method": "r²SCAN", "program": "our DFT code", "energy_above_hull_meV_per_atom": 16, "magnetic_order": "none"}, "run_times": {"this_property": ["Our DFT code, r²SCAN single point with Bader charges (16 atoms, 324 k-points): 17 s on 16 vCPUs (AMD EPYC)."]}}